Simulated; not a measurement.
{"formula": "Na2LiZnCl5", "space_group": "Cmc2_1", "property": "orbital make-up of the electronic states", "method": {"name": "r²SCAN, with Löwdin's projections of the states", "program": "our DFT code", "known_error": "In our tests on 61 crystals, our DFT code and VASP agreed within 0.05 eV on a centre and 1 point on a share nine times in ten, but another choice of orbitals often changes a share by 10 to 60% of itself, and typically moves a centre by 0.1 eV, or by 0.3 for an early metal's d and 0.7 for a metal's p."}, "notes": ["Our DFT code projects the states on free atoms' orbitals, made orthogonal by Löwdin's method, and our own script averages over energy, so counts and shares are approximate.", "A shell's centre is the mean energy of the middle 80% of its filled states, over all its element's atoms, and its marks are the means around their 10% and 90% points. Its count includes its share of the bonds, so a formally empty shell has one too.", "In our tests against measurement (in arXiv:1505.05245 and arXiv:2007.11150), r²SCAN put the d states of Zn and Cd 1.6 to 3.2 eV too high.", "Energies are from the valence-band top, and states are counted down to −17 eV. A shell may have gaps between its marks, so its centre is a mean and needn't be a level. Weight in a distant band can pull a mark far out, and the centre too.", "The shares of the highest filled and the lowest empty state are means over any states that are degenerate with them. Those within 0.3 eV can differ, since a flatter band nearby can outweigh that state.", "The remaining notes are on the crystal's structure and ground state.", "The gap of a halide in r²SCAN is typically 25 to 35% too narrow, by our tests."], "caution": "Some of these results are doubtful; see the notes after them.", "values": {"filled_shells": {"Zn 3d": {"electrons_per_atom": 10.0, "centre_eV": -5.18, "lower_mark_eV": -5.5, "upper_mark_eV": -3.8}, "Cl 3p": {"electrons_per_atom": 5.7, "centre_eV": -1.27, "lower_mark_eV": -3.2, "upper_mark_eV": -0.3}}, "shares_within_0.3_eV_of_the_valence_band_top_percent": {"Cl 3p": 98, "Zn 3d": 1, "the rest": 1}, "shares_within_0.3_eV_of_the_conduction_band_bottom_percent": {"Cl 3p": 15, "the rest": 85}, "shares_of_the_highest_filled_state_percent": {"Cl 3p": 99}, "shares_of_the_lowest_empty_state_percent": {"Cl 3p": 12, "the rest": 88}}, "structure": {"cell": {"a": 3.748, "b": 17.489, "c": 11.896}, "sites": [["Na", "4a", 0, 0.1371, 0], ["Na", "4a", 0, 0.1333, 0.3541], ["Li", "4a", 0, 0.219, 0.7169], ["Zn", "4a", 0, 0.4406, 0.1114], ["Cl", "4a", 0, 0.0409, 0.7176], ["Cl", "4a", 0, 0.2961, 0.347], ["Cl", "4a", 0, 0.3525, 0.6831], ["Cl", "4a", 0, 0.3173, 0.051], ["Cl", "4a", 0, 0.4942, 0.4515]], "relaxed_in": "r²SCAN", "starting_structure": "a calculated one from the Alexandria database"}, "ground_state": {"method": "r²SCAN", "program": "our DFT code", "energy_above_hull_meV_per_atom": 51, "magnetic_order": "none"}, "notes_on_the_results": {"notes": ["The rest of the states lies in shells that aren't named, such as most elements' outer s, or in no orbital, as between the atoms. At the conduction-band bottom it is so large that the named shells are a poor description. Most metals' empty p shells aren't projected on, so their neighbours' counts and shares take in part of that weight.", "The remaining notes are on the crystal's structure and ground state.", "The crystal's relaxation moved far from the starting structure."]}, "run_times": {"this_property": ["Our DFT code, r²SCAN single point with density of states (18 atoms, 147 k-points, 1,125-point k-mesh for the density of states): 70 s on 16 vCPUs (AMD EPYC)."]}}